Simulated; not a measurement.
{"fragment": "CH2CCHCCH", "formula": "C5H4", "face": "NiSi(111)", "about": "Part of a network of reactions for the thermal atomic layer deposition of NiSi on itself. The slab was cut from the crystal at rev-vdW-DF2's lattice (a = 5.156, b = 3.364, c = 5.600 Å), and is 8.2 Å thick, with its lowest 57% of atoms held and Ni and Si outermost. In rev-vdW-DF2 it had the lowest surface energy, by only 1 to 3%, of 39 endings of 9 low-index faces that aren't polar, each in its smallest cell, at chemical potentials midway between those of the film's equilibria with its two neighbouring solids. In rev-vdW-DF2's tests of this slab with Cl, CO and an adatom, a finer k-mesh than the energies' moved an energy of adsorption by up to 0.01 eV (0.8%), a wider cell (where the site was the same) by 0.009 eV (0.7%), and more held layers by 0.03 eV (2.3%), where the percentages are of those energies' mean size.", "method": "Plane-wave PAW DFT. rev-vdW-DF2 made the structures and vibrations, from starts that learned potentials proposed, and r²SCAN+rVV10, optB88-vdW and RPBE are single points on those structures. optB88-vdW is close kin to rev-vdW-DF2, so their agreement shows little, and RPBE has no dispersion, so it binds large fragments too weakly. A star marks what is adsorbed. Each fragment is alone in its cell on a clean face, where a film that grows is crowded and rough. Energies are electronic, with no zero-point energy unless they say so. The slab is Ni42Si48, with its lowest 51 atoms held, in a cell of 1.16 nm² by 25 Å, with a dipole correction. Its k-mesh is 2×2 shifted for structures and 3×3 shifted for energies, which are extrapolated from a Gaussian smearing of 0.2 eV. Each energy had a search for lower electronic states. rev-vdW-DF2's also tested for a magnet, and the other methods have spin only where it found one. Free molecules and solids were relaxed in rev-vdW-DF2 too, in cells and meshes of their own, and each method has one cutoff for them and the slab. Atoms count as bonded within 1.22 times the sum of their covalent radii plus 0.1 Å, and hollows of different stacking aren't told apart. Wavenumbers are with the slab held still, so by the reduced mass the stretch of a bond to one of its atoms is too low, by up to about half where that atom is much the lighter.", "search": "The learned potential PET-MAD relaxed 112 starts, which were made by docking it at random sites. It then tried 96 changes to the lowest. Another learned potential relaxed 144 more starts. DFT relaxed 4 of the proposed structures.", "known_errors": ["Against 9 binding energies of H, O and small molecules on Ru, Rh and Ir, derived from measurements, the mean absolute error was 0.33 eV (29% of the mean size) in rev-vdW-DF2, 0.49 (43%) in r²SCAN+rVV10, 0.33 (29%) in optB88-vdW and 0.29 (25%) in RPBE. In rev-vdW-DF2, all of them were too strong. RPBE's error is mostly that of NH₃ and two alkanes, which it binds too weakly or not at all. In rev-vdW-DF2, 7 differences between them of over 0.2 eV (0.61 on average) were 25% off, and 100% had the right sign. So rev-vdW-DF2 missed our pass mark (0.2 eV and 25%, with differences under 50% off and 85% right in sign). Trends between faces are barely tested. No measured case had a halogen, a precursor or a large ligand, or was on Mo or a compound.", "A random 75 early fragments were searched again, about three times as hard and from another seed. In rev-vdW-DF2 that found a state over 0.1 eV lower (3% of a mean formation energy) in 6 of them, by at most 0.8 eV. The larger ones among them had had about 50 to 65 starts on PET-MAD, where later ones have 112."], "first_starts_that_became_something_else_on_PET-MAD": {"cyclo[CCH(CCH2)CH]*": 1}, "adsorption_energy_eV": {"reaction": "CH2CCHCCH(g) → CH2CCHCCH*", "rev-vdW-DF2": -4.38, "r²SCAN+rVV10": -4.87, "optB88-vdW": -4.26, "RPBE": -3.11, "range": "1.76 eV, 42% of their mean size (0.61 eV without RPBE)", "signs": "agree"}, "formation_energy_eV": {"reaction": "5 CH4(g) → CH2CCHCCH* + 8 H2(g)", "rev-vdW-DF2": 4.99, "r²SCAN+rVV10": 5.47, "optB88-vdW": 4.97, "RPBE": 6.54, "range": "1.57 eV, 29% of their mean size (0.50 eV without RPBE)", "signs": "agree"}, "desorption": {"about": "Whole, by detailed balance with an ideal gas, assuming that every collision sticks with no barrier, on 15 sites a nm². It may react sooner. The adsorbate's atoms vibrate harmonically on a rigid slab, with imaginary modes and those under 50 cm⁻¹ raised to that, which understates the entropy of what is loosely bound.", "°C": [200, 300, 400], "rev-vdW-DF2_zero_point_change_on_adsorbing_eV": 0.11, "free_energy_of_adsorption_at_10_Pa_eV": {"rev-vdW-DF2": [-2.78, -2.46, -2.14], "r²SCAN+rVV10": [-3.27, -2.95, -2.63], "optB88-vdW": [-2.67, -2.34, -2.02], "RPBE": [-1.52, -1.19, -0.87]}, "log10_rate_constant_per_s": {"rev-vdW-DF2": [-25.7, -17.7, -12.1], "r²SCAN+rVV10": [-30.9, -22.0, -15.7], "optB88-vdW": [-24.4, -16.6, -11.2], "RPBE": [-12.1, -6.5, -2.6], "range": [18.8, 15.5, 13.1], "range_without_RPBE": [6.5, 5.4, 4.5]}}, "in_rev-vdW-DF2": {"bonded": "C to 2 Si; C to 1 Ni and 1 Si; C to 1 Ni; C to 1 Si", "bonds_to_the_slab_Å": {"C1–Si(s)": [1.92, 1.96], "C3–Si(s)": [1.92], "C3–Ni(s)": [2.08], "C4–Ni(s)": [2.26], "C6–Si(s)": [1.88]}, "own_bonds_Å": {"C1–H2": 1.1, "C1–C3": 1.49, "C3–C4": 1.41, "C4–H5": 1.1, "C4–C6": 1.47, "C6–C7": 1.35, "C7–H8": 1.09, "C7–H9": 1.09}, "bader_charge_e": -2.56, "bader_charges_e": {"C1": -1.2, "H2": 0.05, "C3": -0.73, "C4": -0.08, "H5": 0.04, "C6": -0.66, "C7": -0.04, "H8": 0.03, "H9": 0.03}, "work_function_eV": {"clean": 4.92, "with_it": 4.5}, "d_band_centre_of_the_bonded_atoms_when_clean_eV": -1.9, "largest_move_of_a_slab_atom_Å": 0.39, "wavenumbers_cm-1": "82 171 219 288 376 424 439 500 540 555 641 651 789 849 880 940 1038 1069 1164 1222 1355 1406 1570 2969 2983 3018 3110", "poses_and_their_eV_above_it_on_the_structures_mesh": [["C to 2 Si; C to 1 Ni and 1 Si; C to 1 Ni; C to 1 Si", 0.0], ["C to 2 Si; C to 1 Ni and 1 Si (×2); C to 1 Ni; C to 1 Si", 0.2], ["C to 1 Ni and 1 Si (×3); C to 1 Ni; C to 1 Si", 0.2], ["C to 1 Ni and 1 Si; C to 2 Si; C to 1 Si (×2)", 0.31]], "structure_Å": "C1 0.00 0.00 0.88; H2 0.38 0.27 1.88; C3 -1.38 -0.58 0.84; C4 -2.41 -0.10 1.66; H5 -2.16 0.65 2.43; C6 -3.76 -0.67 1.71; C7 -4.60 -0.58 2.76; H8 -5.61 -0.97 2.72; H9 -4.29 -0.09 3.69; Si(s) -0.27 1.51 -0.34; Si(s) 1.31 -0.85 -0.23; Si(s) -1.64 -2.00 -0.42; Ni(s) -2.51 0.53 -0.50; Si(s) -4.13 -1.14 -0.08"}, "run_times": ["a search for a fragment's poses with the learned potential PET-MAD (99 atoms): 1,070 s on 16 vCPUs (AMD EPYC).", "relaxations with a learned potential, and not DFT (99 atoms): 28 s on one shared H100.", "rev-vdW-DF2 relaxation of a slab, 5 runs (90 to 99 atoms): 40 to 171 s each on 16 vCPUs (AMD EPYC, Intel Xeon).", "rev-vdW-DF2 single point on a slab, with a search for lower electronic states, 3 runs (90 to 99 atoms): 27 to 370 s each on 16 vCPUs (AMD EPYC).", "r²SCAN+rVV10 single point on a slab, with a search for lower electronic states, 2 runs (90 to 99 atoms): 126 to 211 s each on 16 vCPUs (AMD EPYC).", "optB88-vdW single point on a slab, with a search for lower electronic states, 2 runs (90 to 99 atoms): 44 to 143 s each on 16 vCPUs (AMD EPYC).", "RPBE single point on a slab, with a search for lower electronic states, 2 runs (90 to 99 atoms): 29 to 59 s each on 16 vCPUs (AMD EPYC).", "rev-vdW-DF2 force constants of an adsorbate by finite differences in the DFT code, 2 runs (99 atoms): 575 to 674 s each on 16 vCPUs (AMD EPYC)."]}